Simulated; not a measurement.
{"formula": "K3SeF7", "space_group": "P4/mbm", "property": "effective masses", "method": {"name": "r²SCAN without spin–orbit coupling or phonons, as the bare bands' conductivity masses, averaged over each edge's carriers at 300 K", "program": "The DFT code and BoltzTraP2 26.3.1"}, "notes": ["A carrier's mass is the harmonic mean over directions.", "The distance to the next band is the least at one k-point, among the states within 0.1 eV of the edge.", "The remaining notes are on the crystal's structure and ground state.", "The gap of a halide in r²SCAN is typically 25 to 35% too narrow, by our tests."], "caution": "Some of these results are doubtful; see the notes after them.", "structure": {"cell": {"a": 7.893, "c": 5.766}, "sites": [["K", "2a", 0, 0, 0], ["K", "4h", 0.1876, 0.6876, 0.5], ["Se", "2d", 0, 0.5, 0], ["F", "2b", 0, 0, 0.5], ["F", "4g", 0.1735, 0.6735, 0], ["F", "8k", 0.3823, 0.8823, 0.2469]], "relaxed_in": "r²SCAN", "starting_structure": "a calculated one from the Alexandria database"}, "values": {"electron_mass_mₑ": 3.2, "electron_masses_by_direction_mₑ": {"in the ab plane": 14, "along c": 1.2}, "electron_density_of_states_mass_mₑ": 6.5, "effective_density_of_conduction_states_at_300_K_per_cm3": 4.2e+20, "conduction_bottom_at": "M", "distance_to_the_next_conduction_band_eV": 0.0, "hole_mass_mₑ": 7.7, "hole_masses_by_direction_mₑ": {"in the ab plane": 37, "along c": 3.0}, "hole_density_of_states_mass_mₑ": 10, "effective_density_of_valence_states_at_300_K_per_cm3": 8e+20, "valence_top_at": "Z", "distance_to_the_next_valence_band_eV": 0.0}, "ground_state": {"method": "r²SCAN", "program": "dft", "energy_above_hull_meV_per_atom": 35, "magnetic_order": "none"}, "notes_on_the_results": {"notes": ["Two bands meet at the conduction bottom, to within 5 meV."], "on_the_method": {"known_error": "We have no test on bands as narrow as its electrons' and holes', whose masses depend strongly on the functional, and whose real carriers often hop as small polarons."}}, "run_times": {"this_property": ["r²SCAN single point with band energies (22 atoms, 24 k-points, bands at 26 k-points): 21 s on 4 vCPUs (Intel Xeon).", "r²SCAN single point with band energies, 4 runs (22 atoms, 24 k-points): from 6 s (bands at 36 k-points) to 30 s (bands at 320 k-points) on 16 vCPUs, summing to 57 s.", "BoltzTraP2, band interpolation and Boltzmann transport (22 atoms, 8 bands, 159 irreducible k-points): 3 s on 4 vCPUs (AMD EPYC).", "Together these used 17 vCPU-minutes."]}}